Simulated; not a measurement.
{"formula": "Co2Ni4Pt3", "space_group": "C2/m", "property": "Bader charges", "method": {"name": "r²SCAN, with Bader's analysis of the density", "program": "our DFT code", "known_error": "In our tests on over 100 crystals, our DFT code's and VASP's mean charges of an element differed by 0.01 e in the median, and by about 0.3 e at most, in perchlorates, where our DFT code's match a calculation with all the electrons."}, "notes": ["Sites are numbered by element in the order of the structure's list, and are given only where an element's atoms differ by 0.05 e or more.", "A Bader charge is not an oxidation state: in a salt it's usually smaller, and in an alloy it also counts how the atoms share the space.", "Our own script averages the atoms' charges, and gives any maximum of the density on a bond between two like atoms of a non-metal or metalloid to those atoms.", "Electrons between the atoms, as in an electride, count as an atom's unless the density has a maximum there.", "The values leave out spin–orbit coupling.", "The remaining notes are on the crystal's structure and ground state.", "r²SCAN puts the magnetic metals Cr, Fe and Co too low in energy beside many of their compounds, so one that has been made can seem unstable, most of all where that element is among its competing phases.", "r²SCAN can give a metal moments that are too large, or that the real one lacks, and can choose the wrong order."], "structure": {"cell": {"a": 11.031, "b": 3.596, "c": 5.895, "beta": 107.95}, "sites": [["Co", "4i", 0.3274, 0, 0.9968], ["Ni", "4i", 0.2193, 0, 0.328], ["Ni", "4i", 0.4394, 0, 0.6693], ["Pt", "2a", 0, 0, 0], ["Pt", "4i", 0.1165, 0, 0.6641]], "relaxed_in": "r²SCAN", "starting_structure": "a calculated one from the Alexandria database"}, "values": {"mean_charges_e": {"Co": 0.46, "Ni": 0.23, "Pt": -0.61}, "charges_of_unlike_sites_e": {"Ni1": 0.19, "Ni2": 0.27}, "mean_basin_volumes_Å3": {"Co": 10.0, "Ni": 10.3, "Pt": 16.6}}, "ground_state": {"method": "r²SCAN", "program": "our DFT code", "energy_above_hull_meV_per_atom": 10, "magnetic_order": "ferromagnetic"}, "run_times": {"this_property": ["Our DFT code, r²SCAN single point with Bader charges (9 atoms, 784 k-points, spin-polarised): 99 s on 16 vCPUs (AMD EPYC)."]}}